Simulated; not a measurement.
{"formula": "Sr3AgAu3", "space_group": "C2/m", "property": "Bader charges", "method": {"name": "r²SCAN, with Bader's analysis of the density", "program": "our DFT code", "known_error": "In our tests on over 100 crystals, our DFT code's and VASP's mean charges of an element differed by 0.01 e in the median, and by about 0.3 e at most, in perchlorates, where our DFT code's match a calculation with all the electrons."}, "notes": ["Sites are numbered by element in the order of the structure's list, and are given only where an element's atoms differ by 0.05 e or more.", "A Bader charge is not an oxidation state: in a salt it's usually smaller, and in an alloy it also counts how the atoms share the space.", "Our own script averages the atoms' charges, and gives any maximum of the density on a bond between two like atoms of a non-metal or metalloid to those atoms.", "Electrons between the atoms, as in an electride, count as an atom's unless the density has a maximum there.", "The values leave out spin–orbit coupling."], "values": {"mean_charges_e": {"Sr": 1.37, "Ag": -0.46, "Au": -1.22}, "charges_of_unlike_sites_e": {"Au1": -0.94, "Au2": -1.35, "Au3": -1.38}, "mean_basin_volumes_Å3": {"Sr": 20.8, "Ag": 25.4, "Au": 35.5}}, "structure": {"cell": {"a": 11.575, "b": 4.51, "c": 15.784, "beta": 109.2}, "sites": [["Sr", "4i", 0.0366, 0, 0.39], ["Sr", "4i", 0.1039, 0, 0.9223], ["Sr", "4i", 0.2437, 0, 0.233], ["Ag", "4i", 0.2643, 0, 0.6091], ["Au", "4i", 0.3721, 0, 0.4553], ["Au", "4i", 0.3875, 0, 0.9219], ["Au", "4i", 0.4712, 0, 0.7682]], "relaxed_in": "r²SCAN", "starting_structure": "a calculated one from the Alexandria database"}, "ground_state": {"method": "r²SCAN", "program": "our DFT code", "energy_above_hull_meV_per_atom": 18, "magnetic_order": "none"}, "run_times": {"this_property": ["Our DFT code, r²SCAN single point with Bader charges (14 atoms, 288 k-points): 27 s on 16 vCPUs (AMD EPYC)."]}}